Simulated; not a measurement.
{"formula": "KNpSn2Cl8", "space_group": "P-1", "property": "refractive index and optical absorption", "method": {"name": "r²SCAN+rVV10 by independent particles, moved to HSE06's gap, without excitons, local fields, phonons or spin–orbit coupling", "program": "dft", "known_error": "We have no test on magnets, and in our tests on 54 other crystals with direct gaps over 1.2 eV, it missed the refractive index measured below the gap by 3% on average."}, "notes": ["In a magnet one shift for all transitions is crude, and those within an ion's own shell, which colour many such crystals, are missing. With Np, spin–orbit coupling could lower the edge by anything from almost nothing to about 1.2 eV, and no value from this spectrum is corrected for that. If p, d or f levels of Np form a band edge, spin–orbit coupling mixes them, which can brighten a weak or forbidden transition, though not one that parity forbids, and can shrink the spread between polarisations. r²SCAN+rVV10 misplaces the f levels of Np, so the transitions from or to them are unreliable.", "Spin–orbit coupling, which is left out, splits a partly filled f shell, and may change the gap and this spectrum markedly.", "The onsets share the error of HSE06's gap. We have no test on such magnets, and in our tests on four magnetic dioxides of actinides HSE06 missed the measured gap by 0.3 eV on average.", "Coordinates of k are in the reciprocal axes of the conventional cell.", "The remaining notes are on the crystal's structure and ground state.", "A partly filled 5f shell has several states in r²SCAN, and a calculation can end in one that is up to 0.1 eV per atom above the lowest, with another gap and another ranking of the magnetic orders.", "The ground state's moments on neptunium are the spins alone, without the orbital moments that spin–orbit coupling brings. The real moments on neptunium, and their order, may be quite different, or they may vanish.", "r²SCAN puts the filled 5f levels of neptunium too high and the empty ones too low, so the real gap may be much wider than r²SCAN's, as it was by 1.5 to 2 eV in our tests of three dioxides.", "With spin–orbit coupling a gap in r²SCAN+rVV10 is usually too narrow, so it needn't be nearer the real one than the gap without.", "r²SCAN+rVV10 can choose the wrong magnetic order, or give one to a crystal that really has none."], "caution": "Some of these results are doubtful; see the notes after them.", "structure": {"cell": {"a": 5.991, "b": 6.734, "c": 9.124, "alpha": 86.24, "beta": 86.74, "gamma": 89.69}, "sites": [["K", "1a", 0, 0, 0], ["Np", "1b", 0, 0, 0.5], ["Sn", "2i", 0.5287, 0.4998, 0.2428], ["Cl", "2i", 0.2211, 0.8179, 0.2742], ["Cl", "2i", 0.2545, 0.3438, 0.4634], ["Cl", "2i", 0.2762, 0.8818, 0.7207], ["Cl", "2i", 0.26, 0.3692, 0.0676]], "relaxed_in": "r²SCAN+rVV10", "starting_structure": "a calculated one from the Alexandria database"}, "values": {"refractive_index_at_long_wavelengths": 1.85, "electronic_permittivity": 3.42, "refractive_index_at_589_nm": 1.9, "refractive_index_at_589_nm_by_polarisation": {"at 26° from a": 1.86, "at 48° from b": 1.9, "at 39° from c": 1.92}, "birefringence_at_long_wavelengths": 0.051, "birefringence_at_589_nm": 0.057, "abbe_number": 25, "onset_of_direct_absorption_at_1_per_μm_eV": 3.92, "onset_above_band_gap_eV": 0.61, "onset_of_direct_absorption_at_10_per_μm_eV": 4.99, "direct_absorption_at_589_nm_per_μm": 0, "efficiency_of_an_ideal_solar_cell_0.5_μm_thick_by_direct_absorption_percent": 0.7}, "ground_state": {"method": "r²SCAN+rVV10", "program": "dft", "energy_above_hull_meV_per_atom": 78, "magnetic_order": "ferromagnetic", "kind_of_order_is_decided_in_this_method": false}, "notes_on_the_results": {"notes": ["Every transition is moved up by 1.40 eV, which makes the least direct gap 3.32 eV, as in HSE06. That is also its band gap, to within 0.02 eV.", "The transition across r²SCAN+rVV10's least direct gap, at a point near k = (−0.22, 0.33, 0.5), is forbidden or nearly so: its Kane energy 2|p|²/m is under 0.01 eV. The first transition at that point whose mean Kane energy is 1 eV or more lies 2.17 eV higher.", "Direct absorption that is under 1 per μm, but can still matter in a thick piece, begins at the least direct gap of 3.32 eV.", "Some polarisation reaches 1 per μm at 3.43 eV, but from 3.47 to 3.85 eV none does, and only at 4.01 eV do they all. The first polarisation lies at 30° from a and the last at 28° from c, 78° apart. In between, the strongest absorption falls back to 0.44 per μm, at 3.76 eV.", "Up to 10 eV, the mean ε₂, smoothed by 0.1 eV, has peaks of 3.5 at 6.8 eV and 4.4 at 7.7 eV.", "A weaker band lies below the main absorption, and the onset at 1 per μm may be either's.", "The remaining notes are on the crystal's structure and ground state.", "The magnetic order is undecided, since the lowest states are too close to rank with confidence.", "The magnetic order is in doubt, since the runs that ranked the orders may have filled the orbitals differently."]}, "run_times": {"this_property": ["HSE06 single point with band energies, 2 runs (12 atoms, 24 k-points, bands at 8 k-points, spin-polarised): 4.0 to 9.9 min each on 16 vCPUs.", "PBEsol+U single point, 2 runs (12 atoms, 8 k-points, spin-polarised): 16 s to 3.3 min each on 4 vCPUs (Intel Xeon).", "PBEsol+U search for the lowest filling of the orbitals (12 atoms, 8 k-points, spin-polarised, light settings): 2.8 min on 4 vCPUs (Intel Xeon).", "r²SCAN+rVV10 single point with independent-particle optics, 2 runs (12 atoms, 112 k-points, spin-polarised): 4.9 min (1 k-point for the optics, 36 empty bands) and 26 min (77 empty bands, k·p interpolation between the k-points) on 16 vCPUs.", "Together these used 12 vCPU-hours."]}}